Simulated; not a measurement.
{"formula": "GaHf2Te4", "space_group": "C2/m", "property": "plasma frequency and Fermi velocity", "method": {"name": "r²SCAN+rVV10", "program": "The DFT code and BoltzTraP2 26.3.1", "known_error": "In our tests on 28 metals, its plasma frequencies missed the measured ones by 13% in the median and were mostly too high, most of all in the magnets Fe and FeSn, at 1.7 and 2.6 times the measured."}, "notes": ["BoltzTraP2 interpolated the bands from 296 irreducible k-points. The sums over the Fermi surface are at 300 K, without spin–orbit coupling. The plasma frequency is Drude's, unscreened. All electrons are taken to have one mean free path λ, which isn't calculated. Correlations that make electrons heavier are left out."], "values": {"plasma_frequency_eV": 2.94, "rms_fermi_velocity_1e5_m_per_s": 5.39, "resistivity_times_mean_free_path_1e-16_ohm_m2": 31.3, "lowest_plasma_frequency_eV": 1.86, "highest_plasma_frequency_eV": 3.49, "resistivity_times_mean_free_path_along_best_axis_1e-16_ohm_m2": 21.8, "resistivity_times_mean_free_path_along_worst_axis_1e-16_ohm_m2": 77.4}, "structure": {"cell": {"a": 17.016, "b": 3.965, "c": 6.877, "beta": 113.32}, "sites": [["Ga", "2a", 0, 0, 0], ["Hf", "4i", 0.2524, 0, 0.2602], ["Te", "4i", 0.1347, 0, 0.4708], ["Te", "4i", 0.3605, 0, 0.0259]], "relaxed_in": "r²SCAN+rVV10", "starting_structure": "a calculated one from the Alexandria database"}, "ground_state": {"method": "r²SCAN+rVV10", "program": "dft", "energy_above_hull_meV_per_atom": 131, "magnetic_order": "none"}, "notes_on_the_results": {"notes": ["The plasma frequency is 3.49 eV along b, 3.20 at 2° from c and 1.86 at 2° from the normal to the bc plane, with a root mean square of 2.94. On their own k-mesh, these sums have 0.35 states per eV and atom at the Fermi level.", "The resistivity times λ is 21.8 × 10⁻¹⁶ Ω m² along b, 26.9 along c and 77.4 normal to the bc plane, with a harmonic mean of 31.3."]}, "run_times": {"this_property": ["r²SCAN+rVV10 single point with band energies, 3 runs (7 atoms, 240 k-points): from 10 s (bands at 112 k-points) to 20 s (bands at 320 k-points) on 16 vCPUs, summing to 44 s.", "BoltzTraP2, band interpolation and Boltzmann transport, 2 runs (7 atoms, 4 bands): 3 s (112 irreducible k-points) and 3 s (296 irreducible k-points) on 4 vCPUs (Intel Xeon).", "Together these used 12 vCPU-minutes."]}}